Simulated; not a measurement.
{"formula": "Y2(CN2)NBr", "space_group": "Cmmm", "property": "relaxed structure and formation energy", "method": {"name": "r²SCAN", "program": "dft", "known_error": "On compounds other than oxides and halides in our tests, it missed measured formation enthalpies by 0.06 eV per atom and volumes by 1.6% on average. Its competing phases and elements may have used any of our builds. Put on one zero, their energies agreed within 0.13 meV per atom in nine of ten, but about one magnetic run in fifty ended in another state."}, "notes": ["A learned potential took the relaxation's first steps, and DFT finished it. No distortion of lower symmetry was looked for, except any that an order of spins or orbitals brings, so the crystal may be unstable against one.", "The hull is built from a list of measured and predicted phases of these elements, in the same method. Most of those were relaxed by a learned potential and then loosely by DFT, which in a few left the potential's cell as it was.", "In our tests the cohesive energies of 22 transition metals missed by 0.4 eV per atom on average, and a compound carries its elements' errors in proportion.", "A label such as Y1 counts that element's sites, in the structure's order.", "Our list of phases has no other structure of this formula, so none was compared.", "The gap in r²SCAN is typically 20 to 30% too narrow, by our tests."], "structure": {"cell": {"a": 9.224, "b": 13.118, "c": 3.73}, "sites": [["Y", "4g", 0.2206, 0, 0], ["Y", "4j", 0, 0.3681, 0.5], ["C", "4e", 0.25, 0.25, 0], ["N", "4h", 0.3458, 0, 0.5], ["N", "8p", 0.1689, 0.324, 0], ["Br", "4j", 0, 0.1267, 0.5]], "relaxed_in": "r²SCAN", "before_relaxation": {"source": "a calculated one, made by putting other elements into a structure from the Materials Project or the Crystallography Open Database and relaxing it with the learned potential PET-OMat", "space_group": "Cmmm", "cell": {"a": 9.314, "b": 13.165, "c": 3.74}, "sites": [["Y", "4g", 0.2223, 0, 0], ["Y", "4j", 0, 0.3687, 0.5], ["C", "4e", 0.25, 0.25, 0], ["N", "4h", 0.3471, 0, 0.5], ["N", "8p", 0.168, 0.3237, 0], ["Br", "4j", 0, 0.125, 0.5]]}}, "values": {"formation_energy_eV_per_atom": -1.497, "energy_above_hull_meV_per_atom": 0, "cohesive_energy_eV_per_atom": 6.0, "band_gap_eV": 2.19, "gap_is_direct": false, "least_direct_gap_eV": 2.91, "density_g_per_cm3": 4.59, "volume_Å3_per_atom": 16.12, "magnetic_order": "none", "dimensions_of_bonding": 3, "is_polar": false, "nearest_neighbours_Å": {"C–N": 1.23, "Y–N": 2.19, "Y–Br": 3.17}, "neighbours": {"Y1": "4 N (2 at 2.19 and 2 at 2.52 Å, the nearest two 116° apart) and 4 Br at 3.22 Å [YN₄Br₄ square antiprism]", "Y2": "6 N (2 at 2.24 and 4 at 2.50 Å) and 1 Br at 3.17 Å", "C": "2 N at 1.23 Å (180° apart)", "N1": "4 Y (2 at 2.19 and 2 at 2.24 Å)", "N2": "1 C at 1.23 Å and 3 Y (2 at 2.50 and 1 at 2.52 Å)", "Br": "5 Y (1 at 3.17 and 4 at 3.22 Å)"}, "shortest_distances_of_other_pairs_Å": {"Y–C": 3.29, "Y–Y": 3.46}, "lowest_mixture_of_other_formulas": [{"formula": "Y2(CN2)3", "space_group": "C2/m", "share_of_atoms": 0.524, "formation_energy_eV_per_atom": -0.935, "structure_is_by_analogy": true}, {"formula": "Y2NBr3", "space_group": "P-1", "share_of_atoms": 0.286, "formation_energy_eV_per_atom": -2.122, "structure_is_by_analogy": true}, {"formula": "YN", "space_group": "Fm-3m", "share_of_atoms": 0.191, "formation_energy_eV_per_atom": -1.959, "structure_is_from": "the Materials Project"}], "energy_above_that_mixture_meV_per_atom": -28}, "notes_on_the_results": {"notes": ["Through its 4 N and 4 Br, Y1 shares faces with 3 Y, edges with 6 Y, and corners with 4 Y. Through its 6 N and 1 Br, Y2 shares edges with 7 Y, and corners with 4 Y. That count leaves out C.", "The formation energy is relative to hcp Y (ferromagnetic in r²SCAN, unlike the real metal; the moments lower that metal by about 40 meV per Y atom), graphite, N₂ molecules and solid Br₂.", "The relaxed crystal is itself among the listed phases, one built by analogy with a form of Ce₂CN₃Cl.", "No moments survive from a start with parallel spins.", "The band gap is indirect, from the zone-boundary point k = (0, 0, 0.5) to the zone-boundary point k = (0, 1, 0). The least direct gap lies at the zone-boundary point k = (0, 1, 0). Here k is in the reciprocal axes of the conventional cell."]}, "run_times": {"relaxation_and_ground_state": ["The learned potential PET-MAD, first guess at the structure, which DFT may not use (14 atoms): 13 s on 4 vCPUs (AMD EPYC).", "r²SCAN single point, 2 runs (14 atoms): 10 s (40 k-points, spin-polarised) and 11 s (168 k-points) on 4 vCPUs (AMD EPYC).", "r²SCAN relaxation (14 atoms, 40 k-points, 6 steps): 12 s on 4 vCPUs (AMD EPYC).", "r²SCAN single point with band energies (14 atoms, 40 k-points, bands at 89 k-points): 8 s on 16 vCPUs (AMD EPYC).", "r²SCAN single point with band energies, 2 runs (14 atoms, 40 k-points): 8 s (bands at 9 k-points) and 12 s (bands at 37 k-points) on 4 vCPUs (AMD EPYC).", "Together these used 6.5 vCPU-minutes."]}}